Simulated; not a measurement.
{"series": "addition to dangling bonds, as the face changes (reaction: C₂H₄(g) → C₂H₄*; crystal: Si; cover of the other sites: H)", "what_changes": "the face", "about": "These values are gathered from the members' own records, and the series may have further members that aren't given here. A pair of members is compared in the methods that have both. The methods disagree on it if two put it in opposite orders, each by more than any stated margin, and it's otherwise too close to tell if one is within that margin. Signs are counted likewise. A percentage is null where the mean size is within the margin. Agreement between methods doesn't show that they're right.", "quantities": [{"quantity": "the barrier from the lowest earlier minimum on the surface to the saddle, in eV", "methods_and_checks": [{"for": ["(001)-2×1 with rebonded SB steps, at two neighbouring rebonded atoms at a step's foot (bare Si and bare Si)", "(001)-2×1 with unrebonded SB steps, at two neighbouring atoms of a step's edge (bare Si and bare Si)"], "about": "Plane-wave PAW DFT on slabs in the DFT code, with no zero-point terms. A learned potential proposed the structures, r²SCAN+rVV10 converged them, and any other method is a single point on those. This sort of step missed our check against measurements. Against the measured activation energy of acetylene's sticking on Si(001), with zero-point terms added and the lowest of our mechanisms, r²SCAN+rVV10 was 0.50 eV too low (311% of its size). On the same structures the error was 0.48 eV (302%) in HSE06-D3(BJ), 0.41 eV (255%) in rev-vdW-DF2, 0.01 eV (6%) in RPBE. An apparent activation energy of sticking is only a rough measure of the saddle's energy from the gas. RPBE has no dispersion term, so can put a state that dispersion binds, as it does a large adsorbed molecule, far too high. The methods' agreement is therefore also counted without it."}, {"for": ["(001)-2×1, at the two atoms of one dimer (bare Si and bare Si)"], "about": "Plane-wave PAW DFT on slabs in the DFT code, with no zero-point terms. A learned potential proposed the structures, r²SCAN+rVV10 converged them, and any other method is a single point on those. This sort of step missed our check against measurements. Against the measured activation energy of acetylene's sticking on Si(001), with zero-point terms added and the lowest of our mechanisms, r²SCAN+rVV10 was 0.50 eV too low (311% of its size). On the same structures the error was 0.48 eV (302%) in HSE06-D3(BJ), 0.41 eV (255%) in rev-vdW-DF2, 0.01 eV (6%) in RPBE. An apparent activation energy of sticking is only a rough measure of the saddle's energy from the gas. RPBE has no dispersion term, so can put a state that dispersion binds, as it does a large adsorbed molecule, far too high. The methods' agreement is therefore also counted without it. A value “on a cluster” is a hybrid's on the slab, corrected to the named method on a cluster that is cut from it, and so isn't independent of that hybrid's."}], "members": [{"member": "(001)-2×1 with rebonded SB steps, at two neighbouring rebonded atoms at a step's foot (bare Si and bare Si)", "note": "A path with no barrier was found."}, {"member": "(001)-2×1 with unrebonded SB steps, at two neighbouring atoms of a step's edge (bare Si and bare Si)", "note": "Its own record lists a doubt.", "r²SCAN+rVV10": 0.07, "HSE06-D3(BJ)": 0.09, "rev-vdW-DF2": 0.05, "RPBE": 0.02}, {"member": "(001)-2×1, at the two atoms of one dimer (bare Si and bare Si)", "r²SCAN+rVV10": 0.07, "CCSD(T) on a cluster": 0.16, "HSE06-D3(BJ)": 0.09, "rev-vdW-DF2": 0.1, "RPBE": 0.04, "ωB97M-V on a cluster": 0.19}], "agreement": {"margin": 0.03, "all methods but RPBE and CCSD(T) on a cluster and ωB97M-V on a cluster": {"on_each_member's_sign": {"agree": 2, "disagree": 0}, "on_each_pair's_order": {"agree": 0, "disagree": 0, "too_close_to_tell": 1}}, "all methods": {"on_each_member's_sign": {"agree": 1, "disagree": 0, "too_close_to_tell": 1}, "on_each_pair's_order": {"agree": 0, "disagree": 0, "too_close_to_tell": 1}}, "HSE06-D3(BJ) against r²SCAN+rVV10": {"on_each_member's_sign": {"agree": 2, "disagree": 0}, "on_each_pair's_order": {"agree": 0, "disagree": 0, "too_close_to_tell": 1}, "mean_difference": 0.02, "mean_absolute_difference_as_percent_of_the_mean_size": 28.6, "mean_absolute_difference_in_changes_between_members_as_percent_of_their_mean_size": null}, "rev-vdW-DF2 against r²SCAN+rVV10": {"on_each_member's_sign": {"agree": 2, "disagree": 0}, "on_each_pair's_order": {"agree": 0, "disagree": 0, "too_close_to_tell": 1}, "mean_difference": 0.005, "mean_absolute_difference_as_percent_of_the_mean_size": 35.7, "mean_absolute_difference_in_changes_between_members_as_percent_of_their_mean_size": null}, "RPBE against r²SCAN+rVV10": {"on_each_member's_sign": {"agree": 1, "disagree": 0, "too_close_to_tell": 1}, "on_each_pair's_order": {"agree": 0, "disagree": 0, "too_close_to_tell": 1}, "mean_difference": -0.04, "mean_absolute_difference_as_percent_of_the_mean_size": 57.1, "mean_absolute_difference_in_changes_between_members_as_percent_of_their_mean_size": null}}}, {"quantity": "the largest rise on the whole way from the reactants to the products, any desorption included, in eV", "methods_and_checks": [{"for": ["(001)-2×1 with rebonded SB steps, at two neighbouring rebonded atoms at a step's foot (bare Si and bare Si)", "(001)-2×1 with unrebonded SB steps, at two neighbouring atoms of a step's edge (bare Si and bare Si)"], "about": "Plane-wave PAW DFT on slabs in the DFT code, with no zero-point terms. A learned potential proposed the structures, r²SCAN+rVV10 converged them, and any other method is a single point on those. This sort of step missed our check against measurements. Against the measured activation energy of acetylene's sticking on Si(001), with zero-point terms added and the lowest of our mechanisms, r²SCAN+rVV10 was 0.50 eV too low (311% of its size). On the same structures the error was 0.48 eV (302%) in HSE06-D3(BJ), 0.41 eV (255%) in rev-vdW-DF2, 0.01 eV (6%) in RPBE. An apparent activation energy of sticking is only a rough measure of the saddle's energy from the gas. RPBE has no dispersion term, so can put a state that dispersion binds, as it does a large adsorbed molecule, far too high. The methods' agreement is therefore also counted without it."}, {"for": ["(001)-2×1, at the two atoms of one dimer (bare Si and bare Si)"], "about": "Plane-wave PAW DFT on slabs in the DFT code, with no zero-point terms. A learned potential proposed the structures, r²SCAN+rVV10 converged them, and any other method is a single point on those. This sort of step missed our check against measurements. Against the measured activation energy of acetylene's sticking on Si(001), with zero-point terms added and the lowest of our mechanisms, r²SCAN+rVV10 was 0.50 eV too low (311% of its size). On the same structures the error was 0.48 eV (302%) in HSE06-D3(BJ), 0.41 eV (255%) in rev-vdW-DF2, 0.01 eV (6%) in RPBE. An apparent activation energy of sticking is only a rough measure of the saddle's energy from the gas. RPBE has no dispersion term, so can put a state that dispersion binds, as it does a large adsorbed molecule, far too high. The methods' agreement is therefore also counted without it. A value “on a cluster” is a hybrid's on the slab, corrected to the named method on a cluster that is cut from it, and so isn't independent of that hybrid's."}], "members": [{"member": "(001)-2×1 with rebonded SB steps, at two neighbouring rebonded atoms at a step's foot (bare Si and bare Si)", "note": "No saddle was found.", "r²SCAN+rVV10": 0.0}, {"member": "(001)-2×1 with unrebonded SB steps, at two neighbouring atoms of a step's edge (bare Si and bare Si)", "note": "Its own record lists a doubt.", "r²SCAN+rVV10": 0.07, "HSE06-D3(BJ)": 0.09, "rev-vdW-DF2": 0.05, "RPBE": 0.19}, {"member": "(001)-2×1, at the two atoms of one dimer (bare Si and bare Si)", "r²SCAN+rVV10": 0.07, "CCSD(T) on a cluster": 0.16, "HSE06-D3(BJ)": 0.09, "rev-vdW-DF2": 0.1, "RPBE": 0.04, "ωB97M-V on a cluster": 0.19}], "agreement": {"margin": 0.03, "all methods but RPBE and CCSD(T) on a cluster and ωB97M-V on a cluster": {"on_each_member's_sign": {"agree": 2, "disagree": 0}, "on_each_pair's_order": {"agree": 0, "disagree": 0, "too_close_to_tell": 1}}, "all methods": {"on_each_member's_sign": {"agree": 2, "disagree": 0}, "on_each_pair's_order": {"agree": 0, "disagree": 1}}, "HSE06-D3(BJ) against r²SCAN+rVV10": {"on_each_member's_sign": {"agree": 2, "disagree": 0}, "on_each_pair's_order": {"agree": 0, "disagree": 0, "too_close_to_tell": 1}, "mean_difference": 0.02, "mean_absolute_difference_as_percent_of_the_mean_size": 28.6, "mean_absolute_difference_in_changes_between_members_as_percent_of_their_mean_size": null}, "rev-vdW-DF2 against r²SCAN+rVV10": {"on_each_member's_sign": {"agree": 2, "disagree": 0}, "on_each_pair's_order": {"agree": 0, "disagree": 0, "too_close_to_tell": 1}, "mean_difference": 0.005, "mean_absolute_difference_as_percent_of_the_mean_size": 35.7, "mean_absolute_difference_in_changes_between_members_as_percent_of_their_mean_size": null}, "RPBE against r²SCAN+rVV10": {"on_each_member's_sign": {"agree": 2, "disagree": 0}, "on_each_pair's_order": {"agree": 0, "disagree": 0, "too_close_to_tell": 1}, "mean_difference": 0.045, "mean_absolute_difference_as_percent_of_the_mean_size": 107.1, "mean_absolute_difference_in_changes_between_members_as_percent_of_their_mean_size": null}}}, {"quantity": "the saddle's energy from the gas, in eV", "methods_and_checks": [{"for": ["(001)-2×1 with rebonded SB steps, at two neighbouring rebonded atoms at a step's foot (bare Si and bare Si)", "(001)-2×1 with unrebonded SB steps, at two neighbouring atoms of a step's edge (bare Si and bare Si)"], "about": "Plane-wave PAW DFT on slabs in the DFT code, with no zero-point terms. A learned potential proposed the structures, r²SCAN+rVV10 converged them, and any other method is a single point on those. This sort of step missed our check against measurements. Against the measured activation energy of acetylene's sticking on Si(001), with zero-point terms added and the lowest of our mechanisms, r²SCAN+rVV10 was 0.50 eV too low (311% of its size). On the same structures the error was 0.48 eV (302%) in HSE06-D3(BJ), 0.41 eV (255%) in rev-vdW-DF2, 0.01 eV (6%) in RPBE. An apparent activation energy of sticking is only a rough measure of the saddle's energy from the gas. RPBE has no dispersion term, so can put a state that dispersion binds, as it does a large adsorbed molecule, far too high. The methods' agreement is therefore also counted without it."}, {"for": ["(001)-2×1, at the two atoms of one dimer (bare Si and bare Si)"], "about": "Plane-wave PAW DFT on slabs in the DFT code, with no zero-point terms. A learned potential proposed the structures, r²SCAN+rVV10 converged them, and any other method is a single point on those. This sort of step missed our check against measurements. Against the measured activation energy of acetylene's sticking on Si(001), with zero-point terms added and the lowest of our mechanisms, r²SCAN+rVV10 was 0.50 eV too low (311% of its size). On the same structures the error was 0.48 eV (302%) in HSE06-D3(BJ), 0.41 eV (255%) in rev-vdW-DF2, 0.01 eV (6%) in RPBE. An apparent activation energy of sticking is only a rough measure of the saddle's energy from the gas. RPBE has no dispersion term, so can put a state that dispersion binds, as it does a large adsorbed molecule, far too high. The methods' agreement is therefore also counted without it. A value “on a cluster” is a hybrid's on the slab, corrected to the named method on a cluster that is cut from it, and so isn't independent of that hybrid's."}], "members": [{"member": "(001)-2×1 with rebonded SB steps, at two neighbouring rebonded atoms at a step's foot (bare Si and bare Si)", "note": "A path with no barrier was found."}, {"member": "(001)-2×1 with unrebonded SB steps, at two neighbouring atoms of a step's edge (bare Si and bare Si)", "note": "Its own record lists a doubt.", "r²SCAN+rVV10": -0.43, "HSE06-D3(BJ)": -0.49, "rev-vdW-DF2": -0.56, "RPBE": 0.19}, {"member": "(001)-2×1, at the two atoms of one dimer (bare Si and bare Si)", "r²SCAN+rVV10": -0.6, "CCSD(T) on a cluster": -0.34, "HSE06-D3(BJ)": -0.6, "rev-vdW-DF2": -0.52, "RPBE": -0.04, "ωB97M-V on a cluster": -0.47}], "agreement": {"margin": 0.03, "all methods but RPBE and CCSD(T) on a cluster and ωB97M-V on a cluster": {"on_each_member's_sign": {"agree": 2, "disagree": 0}, "on_each_pair's_order": {"agree": 0, "disagree": 1}}, "all methods": {"on_each_member's_sign": {"agree": 1, "disagree": 1}, "on_each_pair's_order": {"agree": 0, "disagree": 1}}, "HSE06-D3(BJ) against r²SCAN+rVV10": {"on_each_member's_sign": {"agree": 2, "disagree": 0}, "on_each_pair's_order": {"agree": 1, "disagree": 0}, "mean_difference": -0.03, "mean_absolute_difference_as_percent_of_the_mean_size": 5.8, "mean_absolute_difference_in_changes_between_members_as_percent_of_their_mean_size": 35.3}, "rev-vdW-DF2 against r²SCAN+rVV10": {"on_each_member's_sign": {"agree": 2, "disagree": 0}, "on_each_pair's_order": {"agree": 0, "disagree": 1}, "mean_difference": -0.025, "mean_absolute_difference_as_percent_of_the_mean_size": 20.4, "mean_absolute_difference_in_changes_between_members_as_percent_of_their_mean_size": 123.5}, "RPBE against r²SCAN+rVV10": {"on_each_member's_sign": {"agree": 1, "disagree": 1}, "on_each_pair's_order": {"agree": 1, "disagree": 0}, "mean_difference": 0.59, "mean_absolute_difference_as_percent_of_the_mean_size": 114.6, "mean_absolute_difference_in_changes_between_members_as_percent_of_their_mean_size": 35.3}}}, {"quantity": "the reaction energy, in eV", "methods_and_checks": [{"for": ["(001)-2×1 with rebonded SB steps, at two neighbouring rebonded atoms at a step's foot (bare Si and bare Si)", "(001)-2×1 with unrebonded SB steps, at two neighbouring atoms of a step's edge (bare Si and bare Si)"], "about": "Plane-wave PAW DFT on slabs in the DFT code, with no zero-point terms. A learned potential proposed the structures, r²SCAN+rVV10 converged them, and any other method is a single point on those. This sort of step missed our check against measurements. Against the measured activation energy of acetylene's sticking on Si(001), with zero-point terms added and the lowest of our mechanisms, r²SCAN+rVV10 was 0.50 eV too low (311% of its size). On the same structures the error was 0.48 eV (302%) in HSE06-D3(BJ), 0.41 eV (255%) in rev-vdW-DF2, 0.01 eV (6%) in RPBE. An apparent activation energy of sticking is only a rough measure of the saddle's energy from the gas. RPBE has no dispersion term, so can put a state that dispersion binds, as it does a large adsorbed molecule, far too high. The methods' agreement is therefore also counted without it."}, {"for": ["(001)-2×1, at the two atoms of one dimer (bare Si and bare Si)"], "about": "Plane-wave PAW DFT on slabs in the DFT code, with no zero-point terms. A learned potential proposed the structures, r²SCAN+rVV10 converged them, and any other method is a single point on those. This sort of step missed our check against measurements. Against the measured activation energy of acetylene's sticking on Si(001), with zero-point terms added and the lowest of our mechanisms, r²SCAN+rVV10 was 0.50 eV too low (311% of its size). On the same structures the error was 0.48 eV (302%) in HSE06-D3(BJ), 0.41 eV (255%) in rev-vdW-DF2, 0.01 eV (6%) in RPBE. An apparent activation energy of sticking is only a rough measure of the saddle's energy from the gas. RPBE has no dispersion term, so can put a state that dispersion binds, as it does a large adsorbed molecule, far too high. The methods' agreement is therefore also counted without it. A value “on a cluster” is a hybrid's on the slab, corrected to the named method on a cluster that is cut from it, and so isn't independent of that hybrid's."}], "members": [{"member": "(001)-2×1 with rebonded SB steps, at two neighbouring rebonded atoms at a step's foot (bare Si and bare Si)", "r²SCAN+rVV10": -2.64, "HSE06-D3(BJ)": -2.71, "rev-vdW-DF2": -2.59, "RPBE": -2.08, "ωB97M-V": -2.93}, {"member": "(001)-2×1 with unrebonded SB steps, at two neighbouring atoms of a step's edge (bare Si and bare Si)", "note": "Its own record lists a doubt.", "r²SCAN+rVV10": -2.45, "HSE06-D3(BJ)": -2.57, "rev-vdW-DF2": -2.42, "RPBE": -1.67}, {"member": "(001)-2×1, at the two atoms of one dimer (bare Si and bare Si)", "r²SCAN+rVV10": -2.42, "CCSD(T) on a cluster": -2.28, "HSE06-D3(BJ)": -2.47, "rev-vdW-DF2": -2.17, "RPBE": -1.71, "ωB97M-V on a cluster": -2.44}], "agreement": {"margin": 0.03, "all methods but RPBE and CCSD(T) on a cluster and ωB97M-V on a cluster": {"on_each_member's_sign": {"agree": 3, "disagree": 0}, "on_each_pair's_order": {"agree": 2, "disagree": 0, "too_close_to_tell": 1}}, "all methods": {"on_each_member's_sign": {"agree": 3, "disagree": 0}, "on_each_pair's_order": {"agree": 2, "disagree": 1}}, "HSE06-D3(BJ) against r²SCAN+rVV10": {"on_each_member's_sign": {"agree": 3, "disagree": 0}, "on_each_pair's_order": {"agree": 2, "disagree": 0, "too_close_to_tell": 1}, "mean_difference": -0.08, "mean_absolute_difference_as_percent_of_the_mean_size": 3.2, "mean_absolute_difference_in_changes_between_members_as_percent_of_their_mean_size": 31.8}, "rev-vdW-DF2 against r²SCAN+rVV10": {"on_each_member's_sign": {"agree": 3, "disagree": 0}, "on_each_pair's_order": {"agree": 2, "disagree": 0, "too_close_to_tell": 1}, "mean_difference": 0.11, "mean_absolute_difference_as_percent_of_the_mean_size": 4.4, "mean_absolute_difference_in_changes_between_members_as_percent_of_their_mean_size": 100.0}, "RPBE against r²SCAN+rVV10": {"on_each_member's_sign": {"agree": 3, "disagree": 0}, "on_each_pair's_order": {"agree": 2, "disagree": 0, "too_close_to_tell": 1}, "mean_difference": 0.683, "mean_absolute_difference_as_percent_of_the_mean_size": 27.3, "mean_absolute_difference_in_changes_between_members_as_percent_of_their_mean_size": 100.0}}}, {"quantity": "the adsorption energy, in eV", "methods_and_checks": [{"for": ["(001)-2×1 with unrebonded SB steps, at two neighbouring atoms of a step's edge (bare Si and bare Si)"], "about": "Plane-wave PAW DFT on slabs in the DFT code, with no zero-point terms. A learned potential proposed the structures, r²SCAN+rVV10 converged them, and any other method is a single point on those. This sort of step missed our check against measurements. Against the measured activation energy of acetylene's sticking on Si(001), with zero-point terms added and the lowest of our mechanisms, r²SCAN+rVV10 was 0.50 eV too low (311% of its size). On the same structures the error was 0.48 eV (302%) in HSE06-D3(BJ), 0.41 eV (255%) in rev-vdW-DF2, 0.01 eV (6%) in RPBE. An apparent activation energy of sticking is only a rough measure of the saddle's energy from the gas. RPBE has no dispersion term, so can put a state that dispersion binds, as it does a large adsorbed molecule, far too high. The methods' agreement is therefore also counted without it."}, {"for": ["(001)-2×1, at the two atoms of one dimer (bare Si and bare Si)"], "about": "Plane-wave PAW DFT on slabs in the DFT code, with no zero-point terms. A learned potential proposed the structures, r²SCAN+rVV10 converged them, and any other method is a single point on those. This sort of step missed our check against measurements. Against the measured activation energy of acetylene's sticking on Si(001), with zero-point terms added and the lowest of our mechanisms, r²SCAN+rVV10 was 0.50 eV too low (311% of its size). On the same structures the error was 0.48 eV (302%) in HSE06-D3(BJ), 0.41 eV (255%) in rev-vdW-DF2, 0.01 eV (6%) in RPBE. An apparent activation energy of sticking is only a rough measure of the saddle's energy from the gas. RPBE has no dispersion term, so can put a state that dispersion binds, as it does a large adsorbed molecule, far too high. The methods' agreement is therefore also counted without it. A value “on a cluster” is a hybrid's on the slab, corrected to the named method on a cluster that is cut from it, and so isn't independent of that hybrid's."}], "members": [{"member": "(001)-2×1 with unrebonded SB steps, at two neighbouring atoms of a step's edge (bare Si and bare Si)", "note": "Its own record lists a doubt.", "r²SCAN+rVV10": -0.5, "HSE06-D3(BJ)": -0.57, "rev-vdW-DF2": -0.61, "RPBE": 0.17}, {"member": "(001)-2×1, at the two atoms of one dimer (bare Si and bare Si)", "r²SCAN+rVV10": -0.67, "CCSD(T) on a cluster": -0.5, "HSE06-D3(BJ)": -0.7, "rev-vdW-DF2": -0.61, "RPBE": -0.08, "ωB97M-V on a cluster": -0.66}], "agreement": {"margin": 0.03, "all methods but RPBE and CCSD(T) on a cluster and ωB97M-V on a cluster": {"on_each_member's_sign": {"agree": 2, "disagree": 0}, "on_each_pair's_order": {"agree": 0, "disagree": 0, "too_close_to_tell": 1}}, "all methods": {"on_each_member's_sign": {"agree": 1, "disagree": 1}, "on_each_pair's_order": {"agree": 0, "disagree": 0, "too_close_to_tell": 1}}, "HSE06-D3(BJ) against r²SCAN+rVV10": {"on_each_member's_sign": {"agree": 2, "disagree": 0}, "on_each_pair's_order": {"agree": 1, "disagree": 0}, "mean_difference": -0.05, "mean_absolute_difference_as_percent_of_the_mean_size": 8.5, "mean_absolute_difference_in_changes_between_members_as_percent_of_their_mean_size": 23.5}, "rev-vdW-DF2 against r²SCAN+rVV10": {"on_each_member's_sign": {"agree": 2, "disagree": 0}, "on_each_pair's_order": {"agree": 0, "disagree": 0, "too_close_to_tell": 1}, "mean_difference": -0.025, "mean_absolute_difference_as_percent_of_the_mean_size": 14.5, "mean_absolute_difference_in_changes_between_members_as_percent_of_their_mean_size": 100.0}, "RPBE against r²SCAN+rVV10": {"on_each_member's_sign": {"agree": 1, "disagree": 1}, "on_each_pair's_order": {"agree": 1, "disagree": 0}, "mean_difference": 0.63, "mean_absolute_difference_as_percent_of_the_mean_size": 107.7, "mean_absolute_difference_in_changes_between_members_as_percent_of_their_mean_size": 47.1}}}]}